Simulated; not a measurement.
{"formula": "NaZr2VF11", "space_group": "C2/m", "property": "electric field gradients and quadrupole couplings", "method": {"name": "r²SCAN+U (U = 1 eV on V)", "program": "dft", "known_error": "In our tests on 74 crystals, none a known magnet or with a U, 83 quadrupole couplings lay typically 10% from the measured ones, but small ones can be far off, and in four salts with nearly degenerate d orbitals Fe's Mössbauer splittings were mostly 1.6 to 3 times too large."}, "notes": ["The gradients are for atoms at rest. Vzz is the tensor's principal value of largest size. A coupling is the size of eQVzz/h, for the isotope's tabulated quadrupole moment Q (Stone, IAEA, INDC(NDS)-0833, 2021). A site's number counts its element's sites in the structure's order.", "The gradients are those of the magnetic state, whose order, uneven filling of the orbitals or slight distortion can give a site a gradient or an asymmetry that the structure's symmetry forbids. Where it makes a site's atoms differ, the largest is given. An NQR line leaves out the hyperfine field of that order, which would split it.", "The remaining notes are on the crystal's structure and ground state.", "In our tests on five chlorides and bromides, the gap in r²SCAN with a U was up to 1.5 eV too narrow. We have tested no fluoride, whose gap may be several eV too narrow.", "r²SCAN+U can choose the wrong magnetic order, or give one to a crystal that really has none."], "caution": "Some of these results are doubtful; see the notes after them.", "values": {"sites": {"Na": {"Vzz_1e21_V_per_m2": 1.77, "asymmetry": 0.22, "Vzz_axis": "at 89° to its shortest bond (to F)", "isotope": "23Na", "quadrupole_coupling_size_MHz": 4.46, "highest_NQR_line_MHz": 2.25}, "Zr": {"Vzz_1e21_V_per_m2": 6.57, "asymmetry": 0.87, "isotope": "91Zr", "quadrupole_coupling_size_MHz": 27.9, "highest_NQR_line_MHz": 7.55}, "V": {"Vzz_1e21_V_per_m2": 0.54, "asymmetry": 0.07, "isotope": "51V", "quadrupole_coupling_size_MHz": 0.675, "highest_NQR_line_MHz": 0.145}, "F1": {"Vzz_1e21_V_per_m2": 9.09, "asymmetry": 0.61}, "F2": {"Vzz_1e21_V_per_m2": 4.91, "asymmetry": 0.26}, "F3": {"Vzz_1e21_V_per_m2": 6.11, "asymmetry": 0.15}, "F4": {"Vzz_1e21_V_per_m2": 2.57, "asymmetry": 0.23}, "F5": {"Vzz_1e21_V_per_m2": 7.21, "asymmetry": 0.08}}}, "structure": {"cell": {"a": 9.19, "b": 6.764, "c": 7.808, "beta": 116.34}, "sites": [["Na", "2a", 0, 0, 0], ["Zr", "4i", 0.4966, 0, 0.7662], ["V", "2c", 0, 0, 0.5], ["F", "2d", 0, 0.5, 0.5], ["F", "4g", 0, 0.329, 0], ["F", "4i", 0.2511, 0, 0.6479], ["F", "4i", 0.2658, 0, 0.1068], ["F", "8j", 0.0125, 0.2064, 0.3077]], "relaxed_in": "r²SCAN+U (U = 1 eV on V)", "starting_structure": "a calculated one from the Materials Project"}, "ground_state": {"method": "r²SCAN+U", "program": "dft", "energy_above_hull_meV_per_atom": 0, "magnetic_order": "antiferromagnetic"}, "notes_on_the_results": {"notes": ["Where the asymmetry is near 1, Vzz's sign and axis say little."]}, "run_times": {"this_property": ["r²SCAN+U single point with electric field gradients (30 atoms, 96 k-points, spin-polarised): 26 s on 16 vCPUs (AMD EPYC)."]}}